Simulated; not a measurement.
{"material": "amorphous SiO₂/largely crystalline HfO₂ with an oxide layer of Ce", "family": "dipole layers between amorphous silica and largely crystalline hafnia", "design": {"dopant": "Ce", "codopant": null, "share": 50}, "added_cations_1e14_per_cm2": {"Ce": 7.26}, "method": "Learned potentials made this structure. NEP89 quenched the two films, and PET-MAD relaxed them, and then, with every mass set to 25 u, melted the middle of the stack at 5000 K, held it at 3200 K for 4.5 ps, cooled it to 1400 K in 9 ps and then to 100 K, and relaxed it. r²SCAN at 500 eV (PAW, Γ point, dipole correction) then relaxed it for up to 12 steps, towards 0.12 eV/Å. Atoms tagged 0 stayed where the potentials put them, and those tagged 2 moved as one body. The undoped stacks' and crystalline oxides' values were calculated beforehand in the DFT code, with the same PAW files. A threshold shift is the vacuum step of a blank, which is the same stack with a layer of HfO₂, less this stack's.", "check_against_measurements": "This method missed its check: for six elements, differences between mean shifts were 0.32 V off, where 0.25 was allowed and predicting no change gives 0.44. That supports a large change's direction, and not its size. The other quantities are unchecked. No measured shift was compared for Ce.", "limits": "There is no silicon channel, gate metal or fixed charge, and the layer was put at the interface by hand. The potentials have no explicit long-range electrostatics. PET-MAD's energies favour large dipoles more than r²SCAN's do, so it probably exaggerates differences between layers. The slab's free faces can set its gap. The melt's height is fixed by an assumed volume for each oxide, which the added thickness mostly repeats.", "note": "This is one small glass. Its step scatters from glass to glass by 0.6 to 1.2 V, depending on the layer, so only the mean of many is a prediction. A state's shares are as the DFT code divides it among the atoms, and another division would give other shares.", "zero_of_the_shifts": "The blank only adds HfO₂ to HfO₂, which should shift nothing, yet its vacuum step lies 0.26 ± 0.05 V from that of the stack with no layer, for an unknown cause. So the zero of these shifts is unsure by about that much, and those from the blank were mostly more negative than the measured ones.", "threshold_shift_of_all_cells_V": {"mean": -0.481, "standard_error": 0.057, "cells": 124, "mean_from_the_stack_with_no_layer": -0.22}, "r2SCAN": {"vacuum_step_hafnia_less_silica_eV": -2.064, "slab_gap_eV": 1.325, "highest_filled_state_shares": {"Si": 0.01, "O": 0.92, "Hf": 0.01, "Ce": 0.05}, "lowest_empty_state_shares": {"Si": 0.0, "O": 0.03, "Hf": 0.0, "Ce": 0.97}, "threshold_shift_V": -0.241, "largest_force_left_eV_per_angstrom": 0.344, "dopants": {"Ce": {"effective_coordination_number": 5.01, "oxygen_bond_angstrom": 2.235, "share_of_its_oxygens_on_Si": 0.55, "share_of_its_oxygens_on_Hf": 0.39}}, "Si_O_Si_bridges": 37, "oxygens_on_one_Si": 22, "O_O_bonds": 0}, "structure_from_the_learned_potentials": {"cell_angstrom": [10.5, 10.5, 30.0], "elements": "Si O Si Si Si O O Si O O Si O O O O O Si O Si O O O O Si O Si Si O O O O Si O O O Si Si Si O O O Si Si Si Si O Si O O O O O O Si O O Si O O O O O O O O O Si O O Si O O Hf Hf O O O O Hf O Hf O O O O O O O Hf O O O O Hf Hf O O O Hf Hf O O Hf Hf O O O Hf O O O O O O O Hf Hf O Hf O O O O O O O O Hf O Hf O Hf Hf O O Hf O Hf O Hf O Hf Hf O O O Ce Ce O O Ce O O O Ce Ce Ce O Ce O O O O O Ce O O O", "tags": "000101000001100001110101011000110100001110110110101011000011010011101011212221211122111211212222122122212211221122212211112211121211211221221111111111111111111111111111", "positions_angstrom": [[4.517, 4.554, 6.456], [3.075, 4.313, 7.15], [4.161, 9.939, 6.474], [7.674, 8.612, 13.288], [8.043, 7.101, 6.539], [4.15, 0.811, 10.515], [4.951, 3.144, 5.8], [3.866, 0.668, 8.954], [1.1, 3.578, 8.817], [8.564, 9.489, 8.905], [5.426, 1.963, 6.817], [8.714, 0.721, 11.137], [9.93, 2.381, 13.091], [9.339, 2.092, 8.545], [1.422, 2.11, 6.709], [8.844, 5.83, 5.943], [1.598, 0.598, 7.29], [7.043, 5.201, 12.064], [4.497, 0.823, 12.094], [7.713, 9.011, 11.672], [9.036, 8.365, 6.601], [3.791, 7.622, 13.923], [6.899, 2.22, 7.383], [5.659, 5.878, 11.502], [2.257, 0.732, 8.768], [4.362, 8.208, 12.505], [8.778, 9.711, 10.564], [7.51, 6.721, 8.037], [4.508, 1.939, 8.171], [8.569, 0.456, 6.648], [1.093, 6.409, 10.658], [8.858, 1.202, 17.252], [5.689, 4.797, 7.563], [6.973, 7.79, 16.88], [2.621, 10.382, 6.254], [6.006, 6.187, 8.336], [9.541, 4.578, 6.658], [8.461, 1.982, 7.163], [0.485, 7.514, 12.81], [6.371, 8.879, 14.195], [10.222, 8.938, 10.733], [9.264, 9.726, 7.438], [10.483, 7.422, 11.219], [1.637, 6.86, 16.869], [1.624, 3.633, 7.264], [5.789, 5.834, 15.417], [10.376, 3.648, 12.196], [5.227, 0.574, 6.002], [3.247, 7.675, 11.461], [0.638, 4.596, 6.399], [1.444, 2.015, 15.006], [5.017, 7.252, 7.615], [3.4, 0.677, 15.732], [2.462, 0.872, 14.385], [9.304, 4.631, 8.292], [4.519, 5.859, 5.465], [5.155, 7.275, 5.988], [0.322, 10.137, 7.482], [1.169, 6.391, 15.363], [5.896, 1.604, 12.307], [6.736, 7.377, 5.604], [5.955, 1.636, 14.921], [4.384, 8.617, 5.567], [4.37, 9.854, 8.113], [9.565, 4.901, 12.958], [9.752, 3.56, 10.73], [8.436, 5.939, 12.418], [8.979, 3.137, 6.142], [4.576, 9.775, 12.496], [10.008, 3.449, 9.177], [4.446, 5.063, 12.199], [9.044, 6.642, 11.104], [3.702, 2.91, 23.014], [10.495, 9.245, 18.814], [8.945, 1.499, 22.529], [3.704, 1.538, 24.489], [1.955, 4.028, 22.712], [8.889, 5.138, 16.036], [0.203, 2.913, 23.01], [0.53, 3.43, 17.036], [5.424, 1.338, 20.499], [1.361, 5.89, 18.214], [5.45, 1.499, 22.528], [3.7, 6.798, 24.46], [8.924, 1.93, 15.817], [3.597, 0.191, 20.639], [7.362, 0.489, 17.345], [1.957, 9.284, 22.7], [5.319, 6.687, 20.38], [8.236, 7.086, 13.557], [7.202, 4.358, 24.533], [8.554, 10.152, 19.56], [3.699, 4.356, 24.535], [0.205, 8.168, 22.98], [5.45, 5.506, 24.098], [8.951, 4.025, 22.718], [5.717, 7.401, 12.069], [3.708, 9.594, 24.518], [8.955, 0.243, 24.106], [3.812, 9.378, 19.102], [5.45, 4.026, 22.722], [0.204, 4.358, 24.527], [7.205, 8.164, 22.985], [2.03, 1.943, 16.99], [0.202, 6.798, 24.452], [5.448, 6.753, 22.506], [1.995, 2.994, 18.94], [0.085, 4.081, 18.99], [5.46, 9.282, 22.703], [1.954, 6.758, 22.502], [3.819, 2.734, 20.85], [7.236, 2.269, 20.876], [7.2, 1.54, 24.49], [0.206, 9.595, 24.518], [0.204, 1.539, 24.48], [9.052, 1.37, 20.4], [3.706, 8.165, 22.982], [7.2, 6.798, 24.461], [7.043, 9.166, 18.444], [0.41, 0.264, 20.201], [5.868, 10.043, 19.849], [9.134, 2.262, 18.537], [8.946, 6.754, 22.503], [7.209, 9.595, 24.524], [6.294, 3.615, 16.677], [0.354, 5.458, 20.512], [8.926, 7.884, 18.703], [1.954, 5.506, 24.091], [3.521, 5.546, 20.158], [7.2, 2.912, 23.015], [3.716, 2.954, 16.777], [9.064, 6.671, 20.323], [8.952, 5.506, 24.093], [10.096, 0.13, 17.327], [5.276, 7.86, 18.812], [5.457, 0.244, 24.107], [1.958, 1.501, 22.527], [5.27, 1.32, 16.708], [8.955, 9.283, 22.701], [1.958, 0.244, 24.104], [1.955, 8.475, 19.139], [2.04, 1.448, 20.314], [1.898, 6.785, 20.282], [0.65, 8.217, 16.971], [0.122, 2.771, 20.76], [1.411, 4.02, 12.439], [5.77, 3.793, 14.52], [10.016, 3.652, 15.137], [0.098, 7.99, 20.787], [5.279, 2.082, 18.664], [7.903, 1.288, 13.133], [3.223, 7.271, 16.871], [2.503, 0.517, 18.388], [7.208, 7.485, 20.799], [0.208, 8.525, 14.722], [7.249, 5.51, 17.22], [5.054, 7.928, 15.753], [5.918, 5.165, 19.178], [2.345, 6.006, 12.387], [8.819, 5.094, 19.03], [3.72, 7.977, 20.872], [5.045, 9.866, 17.358], [1.604, 9.999, 14.19], [3.306, 1.402, 13.086], [4.145, 3.971, 18.768], [7.64, 3.358, 13.928], [8.846, 9.608, 13.934], [5.703, 5.942, 9.89]]}, "structure_after_r2SCAN": {"cell_angstrom": [10.5, 10.5, 30.0], "elements": "Si O Si Si Si O O Si O O Si O O O O O Si O Si O O O O Si O Si Si O O O O Si O O O Si Si Si O O O Si Si Si Si O Si O O O O O O Si O O Si O O O O O O O O O Si O O Si O O Hf Hf O O O O Hf O Hf O O O O O O O Hf O O O O Hf Hf O O O Hf Hf O O Hf Hf O O O Hf O O O O O O O Hf Hf O Hf O O O O O O O O Hf O Hf O Hf Hf O O Hf O Hf O Hf O Hf Hf O O O Ce Ce O O Ce O O O Ce Ce Ce O Ce O O O O O Ce O O O", "tags": "000101000001100001110101011000110100001110110110101011000011010011101011212221211122111211212222122122212211221122212211112211121211211221221111111111111111111111111111", "positions_angstrom": [[4.517, 4.554, 6.456], [3.075, 4.313, 7.15], [4.161, 9.939, 6.474], [8.142, 8.45, 13.215], [8.043, 7.101, 6.539], [4.28, 0.803, 10.479], [4.951, 3.144, 5.8], [3.866, 0.668, 8.954], [1.1, 3.578, 8.817], [8.564, 9.489, 8.905], [5.426, 1.963, 6.817], [8.976, 0.595, 11.159], [10.417, 2.253, 12.988], [9.339, 2.092, 8.545], [1.422, 2.11, 6.709], [8.844, 5.83, 5.943], [1.598, 0.598, 7.29], [7.495, 5.069, 11.839], [4.915, 0.713, 11.957], [8.055, 8.819, 11.609], [9.036, 8.365, 6.601], [4.135, 7.721, 13.791], [6.899, 2.22, 7.383], [6.057, 5.721, 11.477], [2.257, 0.732, 8.768], [4.78, 8.122, 12.369], [9.001, 9.622, 10.506], [7.51, 6.721, 8.037], [4.508, 1.939, 8.171], [8.569, 0.456, 6.648], [1.454, 6.546, 9.991], [9.499, 0.863, 16.965], [5.689, 4.797, 7.563], [7.577, 7.382, 16.599], [2.621, 10.382, 6.254], [6.006, 6.187, 8.336], [9.541, 4.578, 6.658], [8.461, 1.982, 7.163], [1.035, 7.196, 12.393], [6.874, 8.792, 14.127], [10.469, 8.87, 10.544], [9.264, 9.726, 7.438], [10.859, 7.342, 10.872], [2.136, 6.368, 16.594], [1.624, 3.633, 7.264], [6.296, 5.569, 15.005], [10.68, 3.505, 12.025], [5.227, 0.574, 6.002], [3.75, 7.622, 11.216], [0.638, 4.596, 6.399], [1.905, 1.673, 14.849], [5.017, 7.252, 7.615], [3.744, 0.113, 15.504], [2.833, 0.5, 14.189], [9.304, 4.631, 8.292], [4.519, 5.859, 5.465], [5.155, 7.275, 5.988], [0.322, 10.137, 7.482], [1.512, 5.733, 15.21], [6.23, 1.598, 12.208], [6.736, 7.377, 5.604], [6.46, 1.338, 14.802], [4.384, 8.617, 5.567], [4.37, 9.854, 8.113], [9.996, 4.766, 12.877], [9.746, 3.474, 10.727], [8.89, 5.778, 12.243], [8.979, 3.137, 6.142], [5.199, 9.65, 12.181], [10.008, 3.449, 9.177], [4.86, 4.852, 12.138], [9.49, 6.453, 10.909], [4.331, 2.464, 22.727], [11.171, 8.858, 18.534], [9.574, 1.053, 22.242], [4.333, 1.091, 24.201], [2.583, 3.581, 22.425], [9.356, 4.782, 15.823], [0.832, 2.467, 22.722], [1.07, 3.055, 16.882], [6.068, 0.911, 20.197], [1.826, 5.512, 17.996], [6.079, 1.053, 22.241], [4.328, 6.351, 24.172], [9.474, 1.7, 15.586], [4.261, -0.251, 20.421], [8.129, -0.054, 17.03], [2.586, 8.838, 22.413], [5.927, 6.229, 20.094], [8.725, 6.916, 13.397], [7.831, 3.912, 24.246], [9.248, 9.712, 19.267], [4.328, 3.909, 24.247], [0.834, 7.721, 22.693], [6.079, 5.059, 23.811], [9.58, 3.578, 22.43], [6.108, 7.193, 12.14], [4.337, 9.147, 24.231], [9.584, -0.203, 23.819], [4.458, 8.936, 18.886], [6.079, 3.579, 22.435], [0.833, 3.912, 24.24], [7.834, 7.718, 22.697], [2.378, 1.412, 16.85], [0.83, 6.351, 24.165], [6.077, 6.306, 22.219], [2.562, 2.525, 18.695], [0.624, 3.667, 18.816], [6.088, 8.836, 22.416], [2.583, 6.311, 22.215], [4.468, 2.304, 20.539], [7.86, 1.821, 20.591], [7.828, 1.093, 24.203], [0.835, 9.149, 24.231], [0.833, 1.092, 24.192], [9.684, 0.925, 20.134], [4.335, 7.719, 22.695], [7.828, 6.352, 24.174], [7.722, 8.747, 18.146], [1.058, -0.152, 19.93], [6.511, 9.613, 19.532], [9.677, 1.87, 18.309], [9.575, 6.308, 22.216], [7.838, 9.148, 24.236], [6.446, 3.554, 16.526], [0.948, 5.041, 20.306], [9.604, 7.481, 18.372], [2.583, 5.059, 23.804], [4.11, 5.12, 19.777], [7.828, 2.465, 22.728], [4.129, 2.394, 16.508], [9.685, 6.292, 20.032], [9.581, 5.059, 23.806], [10.917, -0.038, 17.077], [5.884, 7.368, 18.505], [6.086, -0.203, 23.82], [2.587, 1.055, 22.24], [5.559, 0.817, 16.419], [9.583, 8.836, 22.414], [2.586, -0.203, 23.817], [2.597, 8.024, 18.818], [2.701, 1.01, 20.078], [2.507, 6.345, 19.989], [1.288, 7.84, 16.593], [0.723, 2.334, 20.518], [1.723, 3.904, 11.869], [6.028, 3.552, 14.3], [10.726, 3.508, 14.988], [0.736, 7.595, 20.48], [5.864, 1.58, 18.317], [8.298, 1.172, 13.184], [3.742, 6.613, 16.516], [3.15, 0.054, 18.185], [7.824, 7.07, 20.482], [0.713, 8.098, 14.38], [7.759, 5.2, 17.026], [5.54, 7.565, 15.5], [6.549, 4.669, 18.993], [2.807, 5.757, 11.475], [9.394, 4.708, 18.792], [4.334, 7.53, 20.589], [5.587, 9.394, 17.074], [1.927, 9.707, 13.831], [3.733, 1.148, 13.011], [4.768, 3.519, 18.393], [7.942, 3.181, 13.726], [9.414, 9.332, 13.814], [5.781, 5.891, 9.896]]}, "run_times": ["melt and quench of 2 cells with the learned potential PET-MAD, 64 runs (168 atoms): 2,114 to 5,692 s each on 4 vCPUs (AMD EPYC, Intel Xeon).", "r²SCAN relaxation, 128 runs (168 atoms): 595 to 18,327 s each on 16 vCPUs (AMD EPYC, Intel Xeon).", "HSE06 single point, 4 runs (168 atoms): 548 to 1,435 s each on 16 vCPUs (AMD EPYC, Intel Xeon)."]}